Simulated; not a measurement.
{"formula": "InP4N7", "space_group": "Pmn2_1", "property": "band gap under pressure", "method": {"name": "r²SCAN, from cells of slightly less and more volume with the shape and atoms relaxed, at 0 K", "program": "dft", "known_error": "In our tests of r²SCAN on nine mostly stiff crystals without moments, the gap's dE/d ln V was on average 1.0 eV from the measured one and its dE/dP 7 meV per GPa, though a soft crystal's error per GPa can be many times that."}, "notes": ["The remaining notes are on the crystal's structure and ground state.", "The gap in r²SCAN is typically 20 to 30% too narrow, by our tests."], "caution": "Some of these results are doubtful; see the notes after them.", "structure": {"cell": {"a": 12.233, "b": 4.982, "c": 4.672}, "sites": [["In", "2a", 0, 0.1729, 0], ["P", "4b", 0.119, 0.673, 0.4816], ["P", "4b", 0.2477, 0.8212, 0.9547], ["N", "2a", 0, 0.7485, 0.3692], ["N", "4b", 0.1345, 0.7532, 0.8101], ["N", "4b", 0.1511, 0.3699, 0.4084], ["N", "4b", 0.2133, 0.8794, 0.3066]], "relaxed_in": "r²SCAN", "starting_structure": "a calculated one from the Alexandria database"}, "values": {"gap_slope_with_pressure_meV_per_GPa": null, "gap_slope_with_log_volume_eV": null, "least_direct_gap_slope_with_log_volume_eV": null, "hydrostatic_bulk_modulus_GPa": 118}, "ground_state": {"method": "r²SCAN", "program": "dft", "energy_above_hull_meV_per_atom": 61, "band_gap_eV": 3.23, "magnetic_order": "none"}, "notes_on_the_results": {"notes": ["With 2% less and more volume (steps of 0.02 in ln V), and the shape and atoms relaxed, the pressure changes by +2.44 and −2.28 GPa, which is a bulk modulus of 118 GPa. Each 1% of volume changes a by 0.32%, b by 0.36% and c by 0.33%.", "The r²SCAN gap changes by −127 meV when squeezed and by +109 meV when stretched. Those make no single slope. The squeezed side alone gives a dE/d ln V of 6.37 eV and the stretched side 5.43, and neither counts as a result.", "The least direct gap changes by −152 meV when squeezed and by +135 meV when stretched. Those make no single slope. The squeezed side alone gives a dE/d ln V of 7.60 eV and the stretched side 6.73, and neither counts as a result."]}, "run_times": {"this_property": ["r²SCAN relaxation in a fixed cell, 6 runs (24 atoms, 128 k-points): from 13 s (1 step) to 55 s (7 steps) on 16 vCPUs (AMD EPYC), summing to 3.6 min.", "r²SCAN single point with band energies, 3 runs (24 atoms, 32 k-points): from 10 s (bands at 33 k-points) to 14 s (bands at 35 k-points) on 16 vCPUs (AMD EPYC), summing to 38 s.", "Together these used 68 vCPU-minutes."]}}